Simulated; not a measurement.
{"formula": "Na2HoBiS4", "space_group": "P2/m", "property": "Bader charges", "method": {"name": "r²SCAN, with Bader's analysis of the density", "program": "our DFT code", "known_error": "In our tests on ten compounds of lanthanides with 4f in the core, our DFT code's charge on the lanthanide was 0.03 to 0.08 e higher than VASP's, and no other element's differed by more."}, "notes": ["Sites are numbered by element in the order of the structure's list, and are given only where an element's atoms differ by 0.05 e or more.", "A Bader charge is not an oxidation state: in a salt it's usually smaller, and in an alloy it also counts how the atoms share the space.", "Our own script averages the atoms' charges, and gives any maximum of the density on a bond between two like atoms of a non-metal or metalloid to those atoms.", "The values leave out spin–orbit coupling.", "The remaining notes are on the crystal's structure and ground state.", "Ho is calculated as trivalent, with its 4f electrons held in the core, so their moment and levels are left out. Its PAW file is pslibrary's, regenerated with an added f projector that was set by agreement with VASP.", "Without spin–orbit coupling, the gap in r²SCAN of a compound of Pb, Bi or Po can be far wider than the real one, as it is in PbTe and Bi₂Te₃.", "With spin–orbit coupling a gap in r²SCAN is usually too narrow, so it needn't be nearer the real one than the gap without.", "The ground state's values with spin–orbit coupling are our DFT code's without it, plus the changes that VASP finds in r²SCAN, since our DFT code can't add it with our PAW files that hold 4f electrons in the core."], "caution": "The crystal's structure or ground state is in some doubt; see the notes after the results.", "structure": {"cell": {"a": 6.963, "b": 3.994, "c": 7.045, "beta": 109.08}, "sites": [["Na", "1a", 0, 0, 0], ["Na", "1e", 0.5, 0.5, 0], ["Ho", "1f", 0, 0.5, 0.5], ["Bi", "1g", 0.5, 0, 0.5], ["S", "2m", 0.2357, 0, 0.7287], ["S", "2n", 0.2462, 0.5, 0.265]], "relaxed_in": "r²SCAN", "starting_structure": "a calculated one from the Alexandria database"}, "values": {"mean_charges_e": {"Na": 0.87, "Ho": 1.97, "Bi": 1.39, "S": -1.28}, "charges_of_unlike_sites_e": {"S1": -1.33, "S2": -1.23}, "mean_basin_volumes_Å3": {"Na": 9.5, "Ho": 15.3, "Bi": 21.3, "S": 32.4}}, "ground_state": {"method": "r²SCAN", "program": "our DFT code", "energy_above_hull_meV_per_atom": 2, "magnetic_order_without_4f_moments": "none"}, "notes_on_the_results": {"notes": ["The remaining notes are on the crystal's structure and ground state.", "The ground state's band edges weren't searched for again with spin–orbit coupling, so its gap with that may be too wide."]}, "run_times": {"this_property": ["Our DFT code, r²SCAN single point with Bader charges (8 atoms, 224 k-points): 29 s on 4 vCPUs (Intel Xeon)."]}}